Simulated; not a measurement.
{"formula": "PdSeO4", "space_group": "C2/c", "property": "electric field gradients and quadrupole couplings", "method": {"name": "r²SCAN", "program": "dft", "known_error": "In our tests on 74 crystals, 83 quadrupole couplings of various elements lay typically 10% from the measured ones, and within 25% four times in five, though small ones can be far off."}, "notes": ["The gradients are for atoms at rest. Vzz is the tensor's principal value of largest size. A coupling is the size of eQVzz/h, for the isotope's tabulated quadrupole moment Q (Stone, IAEA, INDC(NDS)-0833, 2021). A site's number counts its element's sites in the structure's order.", "The remaining notes are on the crystal's structure and ground state.", "In our tests on compounds of Rh, Ir, Pd, Pt or Au with oxygen or a halogen, the gap in r²SCAN was typically 30 to 50% narrower than HSE06's, which may itself be too wide."], "caution": "The crystal's structure or ground state is in some doubt; see the notes after the results.", "values": {"sites": {"Pd": {"Vzz_1e21_V_per_m2": null}, "Se": {"Vzz_1e21_V_per_m2": 0.84, "asymmetry": 0.69}, "O1": {"Vzz_1e21_V_per_m2": 17.3, "asymmetry": 0.59, "Vzz_axis": "towards a neighbouring Se", "isotope": "17O", "quadrupole_coupling_size_MHz": 10.7, "highest_NQR_line_MHz": 3.03}, "O2": {"Vzz_1e21_V_per_m2": 17.3, "asymmetry": 0.51, "Vzz_axis": "towards a neighbouring Se", "isotope": "17O", "quadrupole_coupling_size_MHz": 10.7, "highest_NQR_line_MHz": 3.07}}}, "structure": {"cell": {"a": 7.961, "b": 5.883, "c": 7.925, "beta": 96.81}, "sites": [["Pd", "4c", 0.25, 0.25, 0], ["Se", "4e", 0, 0.0712, 0.25], ["O", "8f", 0.0186, 0.2311, 0.0799], ["O", "8f", 0.1766, 0.0809, 0.7827]], "relaxed_in": "r²SCAN", "starting_structure": "a calculated one from the Materials Project"}, "ground_state": {"method": "r²SCAN", "program": "dft", "energy_above_hull_meV_per_atom": 77, "magnetic_order": "none"}, "notes_on_the_results": {"notes": ["In 10²¹ V/m², Vzz comes out as −26.5 (asymmetry 0.10) at Pd. That isn't given as a value, since it's what is left of large parts that cancel, on which our codes have disagreed.", "By Löwdin's projections, O1's p orbital along the axis of Vzz holds 1.35 electrons, and the two across it 1.77 each on average; O2's p orbital along the axis of Vzz holds 1.35 electrons, and the two across it 1.78 each on average. These counts move charge from anions to cations, so they compare only between sites with like neighbours, and to about 0.03 electron. In our tests such counts followed large changes of a gradient, but not always those of about 10%.", "The remaining notes are on the crystal's structure and ground state.", "Learned potentials relaxed some other structures of this formula and put them higher, and DFT didn't calculate them, so one may still be lower."]}, "run_times": {"this_property": ["r²SCAN single point with electric field gradients (12 atoms, 240 k-points): 20 s on 4 vCPUs (AMD EPYC).", "r²SCAN single point (12 atoms, 240 k-points): 34 s on 4 vCPUs (AMD EPYC).", "Together these used 3.6 vCPU-minutes."]}}